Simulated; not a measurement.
{"formula": "CaEuV2O8", "space_group": "I-4m2", "property": "band gap", "method": {"name": "HSE06, without phonons or spin–orbit coupling", "program": "dft", "known_error": "In our tests HSE06 and r²SCAN disagreed on which magnets are half-metals, as on Co₂MnSi and Co₂FeSi, and we have no test of one spin's gap against measurement."}, "notes": ["HSE06 exaggerates a metal's splitting of the spins, and can make a half-metal of one that really has no such gap, or no moments.", "The calculation keeps the crystal's symmetry, so it could miss a gap that needs orbitals or charges to order, or atoms to pair.", "The remaining notes are on the crystal's structure and ground state.", "r²SCAN can make the volume of a compound of divalent Eu 5% too small. It also binds trivalent Eu too weakly, by about 0.6 eV for each Eu atom beyond its usual error, in our test against measurement.", "r²SCAN can choose the wrong magnetic order in a metal."], "caution": "Some of these results are doubtful; see the notes after them.", "values": {"band_gap_eV": 0.0, "gap_of_one_spin_eV": 5.03}, "structure": {"cell": {"a": 7.239, "c": 6.371}, "sites": [["Ca", "2a", 0, 0, 0], ["Eu", "2c", 0, 0.5, 0.25], ["V", "2b", 0, 0, 0.5], ["V", "2d", 0, 0.5, 0.75], ["O", "8i", 0.1859, 0, 0.6645], ["O", "8i", 0.3193, 0, 0.0778]], "relaxed_in": "r²SCAN", "starting_structure": "a guess, made by putting other elements into another crystal's structure, and relaxing or resizing it with learned potentials"}, "ground_state": {"method": "r²SCAN", "program": "dft", "energy_above_hull_meV_per_atom": 115, "band_gap_eV": 0.0, "magnetic_order": "ferromagnetic", "kind_of_order_is_decided_in_this_method": false}, "notes_on_the_results": {"notes": ["It is a half-metal in HSE06: the minority spin has a gap of 5.03 eV, with the Fermi level about 0.5 eV above the gap's lower edge.", "HSE06's state is the lower of two that were found with the d or f orbitals filled differently, by 4 meV per atom.", "In r²SCAN it is a half-metal too.", "The remaining notes are on the crystal's structure and ground state.", "Its Eu has a moment of about 6 μB, which marks it as trivalent, or nearly so. The real trivalent ion has no moment in its ground state, since its orbital moment, which is left out here, cancels its spin. r²SCAN also puts its one empty majority-spin 4f level at or just above the Fermi level, which closes any real gap or makes it far too narrow.", "The magnetic order is undecided, since the states that were compared may fill their orbitals differently.", "A distortion to a lower symmetry shifts atoms by up to 0.02 Å, which is averaged out in the structure that is given.", "r²SCAN puts europium's filled 4f states too high, which often closes a gap, and then makes its magnetic order unreliable. In that functional the crystal's electrons nearly fill whole bands, so the real one may well be a semiconductor."]}, "run_times": {"this_property": ["HSE06 single point with band energies, 2 runs (12 atoms, 108 k-points, bands at 9 k-points, spin-polarised): 1.9 to 3.1 min each on 16 vCPUs (Intel Xeon).", "PBEsol+U single point, 2 runs (12 atoms, 16 k-points, spin-polarised): 14 to 16 s each on 4 vCPUs (Intel Xeon).", "PBEsol+U search for the lowest filling of the orbitals (12 atoms, 16 k-points, spin-polarised, light settings): 2.0 min on 4 vCPUs (Intel Xeon).", "Together these used 90 vCPU-minutes."]}}